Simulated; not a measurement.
{"formula": "Ba2YTaO6", "space_group": "I4/m", "property": "large polarons", "method": {"name": "r²SCAN, by Fröhlich's model and Feynman's solution of it, from the band masses, the Born charges and the vibrations at Γ", "program": "dft", "known_error": "In our tests on six simple semiconductors and halides, the electrons' coupling lay within 20% of the value that follows from measurements in five (listed by Devreese, arXiv:cond-mat/0004497) and was half of it in CuCl (whose measured phonon we took from memory), and holes, edges of d or f bands and compounds of Pb, Bi or Po weren't tested."}, "notes": ["Spin–orbit coupling is left out. Where an edge is made of the levels of Ta, other than s levels, it can change that carrier's mass severalfold, and the other values change with the mass.", "Masses are in electron masses, at the polar phonons' energy from each band edge, and α is the Fröhlich coupling. The model leaves out short-range forces, which can trap a carrier whatever its α.", "Here k is in the reciprocal vectors of the cell that is given.", "The remaining notes are on the crystal's structure and ground state.", "In a wide-gap oxide of Ti, V, Nb, Ta, Mo or W, the gap in r²SCAN is typically 0 to 15% below the measured edge of absorption, by our tests."], "caution": "Some of these results are doubtful; see the notes after them.", "structure": {"cell": {"a": 5.965, "c": 8.48}, "sites": [["Ba", "4d", 0, 0.5, 0.25], ["Y", "2a", 0, 0, 0], ["Ta", "2b", 0, 0, 0.5], ["O", "4e", 0, 0, 0.2645], ["O", "8h", 0.2394, 0.29, 0]], "relaxed_in": "r²SCAN", "starting_structure": "a calculated one from the Materials Project"}, "values": {"electron_frohlich_coupling": 2.78, "electron_polaron_binding_meV": 187, "electron_polaron_mass_m_e": 1.5, "hole_frohlich_coupling": null, "hole_polaron_binding_meV": null, "hole_polaron_mass_m_e": null, "mean_longitudinal_polar_phonon_meV": 65}, "ground_state": {"method": "r²SCAN", "program": "dft", "energy_above_hull_meV_per_atom": 0, "magnetic_order": "none"}, "notes_on_the_results": {"notes": ["ε∞ is 4.26 and ε₀ is 35.5, and 1/ε∞ − 1/ε₀, as a mean over directions, is 0.206. The longitudinal polar modes that screen most lie between 48 and 86 meV.", "Electrons, at Γ: the conductivity mass is 0.74, and α uses ⟨√m⟩² = 0.82, over 2 bands. Summed over the polar modes, α is 2.78, and with a mean phonon of 65 meV the length √(ħ/2mω) is 8.5 Å. The polaron is bound by 187 meV, and its mass is 1.5. With the band's anisotropy, the coupling is taken to add to the polaron's mass as α = 3.15 would in a round band. The bands' mixing, which is left out, would make the polaron heavier. By direction and band, the masses run from about 0.45 to 3.5 or more, so one mass stands for them only roughly. At 0.35 Å⁻¹ from this edge the band is still within 0.04 eV of it, where even the heaviest fitted mass would put it 0.14 eV away. So these carriers are heavier along that way than the model takes them to be, and their values are rough.", "Holes, at the zone-boundary point k = (0, 0, 1): the conductivity mass is 3.3, and α uses ⟨√m⟩² = 4.0. Summed over the polar modes, α is 6.08, and with a mean phonon of 65 meV the length √(ħ/2mω) is 3.8 Å. The polaron is bound by 443 meV, and its mass is 50. With the band's anisotropy, the coupling is taken to add to the polaron's mass as α = 7.04 would in a round band. By direction and band, the masses run from about 2.4 to 17 or more, so one mass stands for them only roughly. The polaron's binding and mass are unsure, since so strongly coupled a carrier may well trap itself and hop, which a large polaron's model doesn't describe. None of these numbers for the holes counts as a value, since in r²SCAN another valley at a point near k = (0.19, 0.19, 0), or a flat stretch of the band, lies within 0.05 eV of their edge, and the model leaves that out.", "The lowest vibration at Γ, at 22 cm⁻¹, is too near zero to tell whether the crystal would distort."]}, "run_times": {"this_property": ["r²SCAN DFPT Γ-point phonons, permittivity and Born charges with their ground state (10 atoms, 4×4×4 k-mesh, further k-points of its own for the field's response): 20 s on 16 vCPUs (AMD EPYC).", "r²SCAN single point with band energies, 4 runs (10 atoms, 4×4×4 k-mesh): from 9 s (bands at 15 k-points) to 16 s (bands at 49 k-points) on 4 vCPUs (AMD EPYC), summing to 47 s.", "Together these used 8.5 vCPU-minutes."]}}